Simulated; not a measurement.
{"formula": "Ba4RhAu2", "space_group": "C2/m", "property": "plasma frequency and Fermi velocity", "method": {"name": "r²SCAN", "program": "The DFT code and BoltzTraP2 26.3.1", "known_error": "In our tests on 28 metals, its plasma frequencies missed the measured ones by 13% in the median and were mostly too high, most of all in the magnets Fe and FeSn, at 1.7 and 2.6 times the measured."}, "notes": ["BoltzTraP2 interpolated the bands from 1690 irreducible k-points. The sums over the Fermi surface are at 300 K, without spin–orbit coupling. The plasma frequency is Drude's, unscreened. All electrons are taken to have one mean free path λ, which isn't calculated. Correlations that make electrons heavier are left out.", "These are the figures of the magnetic order that is given, and can change much with that order."], "caution": "The crystal's structure or ground state is in some doubt; see the notes after the results.", "values": {"plasma_frequency_eV": 2.46, "rms_fermi_velocity_1e5_m_per_s": 3.5, "resistivity_times_mean_free_path_1e-16_ohm_m2": 30.6, "lowest_plasma_frequency_eV": 2.29, "highest_plasma_frequency_eV": 2.65, "resistivity_times_mean_free_path_along_best_axis_1e-16_ohm_m2": 27.7, "resistivity_times_mean_free_path_along_worst_axis_1e-16_ohm_m2": 35.4, "spin_polarisation_of_current_percent": 3}, "structure": {"cell": {"a": 16.751, "b": 4.65, "c": 7.853, "beta": 116.53}, "sites": [["Ba", "4i", 0.1214, 0, 0.8043], ["Ba", "4i", 0.3838, 0, 0.7294], ["Rh", "2a", 0, 0, 0], ["Au", "4i", 0.2548, 0, 0.2557]], "relaxed_in": "r²SCAN", "starting_structure": "a calculated one from the Alexandria database"}, "ground_state": {"method": "r²SCAN", "program": "dft", "energy_above_hull_meV_per_atom": 58, "magnetic_order": "ferromagnetic", "kind_of_order_is_decided_in_this_method": false}, "notes_on_the_results": {"notes": ["The plasma frequency is 2.65 eV at 12° from a, 2.44 along b and 2.29 at 12° from the normal to the ab plane, with a root mean square of 2.46.", "The resistivity times λ is 27.7 × 10⁻¹⁶ Ω m² at 9° from the normal to the bc plane, 29.7 along b and 35.4 at 9° from c, with a harmonic mean of 30.6.", "The mean plasma frequency is 1.77 eV for the majority spin and 1.72 eV for the minority spin, which add in squares. In these sums the two spins have 0.36 and 0.38 states per eV and atom, with root-mean-square velocities of 3.60 and 3.40 × 10⁵ m/s. With one relaxation time, the current's spin polarisation is 3%, in favour of the majority spin.", "The remaining notes are on the crystal's structure and ground state.", "The magnetic order is undecided, since no order with opposed spins was tried. DFT often gives a metal weak moments that the real one lacks, so this one's may not be real."]}, "run_times": {"this_property": ["r²SCAN single point with band energies, 9 runs (7 atoms, 384 k-points, spin-polarised): from 52 s (bands at 85 k-points) to 81 s (bands at 563 k-points) on 16 vCPUs (AMD EPYC), summing to 9.8 min.", "BoltzTraP2, band interpolation and Boltzmann transport, 4 runs (7 atoms): from 2 s (8 bands, 85 irreducible k-points) to 13 s (9 bands, 1,690 irreducible k-points) on 4 vCPUs (AMD EPYC), summing to 22 s.", "Together these used 2.6 vCPU-hours."]}}